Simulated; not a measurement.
{"formula": "Na4Ni5(PO4)2(P2O7)2", "space_group": "P2_1/c", "property": "relaxed structure and formation energy", "method": {"name": "r²SCAN+U (U = 2.4 eV on Ni)", "program": "dft", "known_error": "On oxides and halides with a U in our tests, it missed measured formation enthalpies by 0.03 eV per atom and volumes by 1% on average. Its competing phases and elements may have used any of our builds. Put on one zero, their energies agreed within 0.13 meV per atom in nine of ten, but about one magnetic run in fifty ended in another state."}, "notes": ["A learned potential took the relaxation's first steps, and DFT finished it. No distortion of lower symmetry was looked for, except any that an order of spins or orbitals brings, so the crystal may be unstable against one.", "The hull is built from a list of measured and predicted phases of these elements, in the same method. Most of those were relaxed by a learned potential and then loosely by DFT, which in a few left the potential's cell as it was.", "The energies of the metals with a U, and of O₂, F₂ and Cl₂, each have a shift that is fitted to measured formation enthalpies.", "A label such as Na1 counts that element's sites, in the structure's order.", "The formation energy is relative to bcc Na, Ni's fitted energy, black P (measured enthalpies usually start from red P or else from white P, which lies higher) and O₂'s fitted energy.", "Our list of phases has no other structure of this formula, so none was compared.", "In our tests on oxides of divalent Mn or Ni, the gap in r²SCAN with a U was mostly too narrow, by up to 1.8 eV.", "r²SCAN+U can choose the wrong magnetic order, or give one to a crystal that really has none."], "caution": "Some of these results are doubtful; see the notes after them.", "structure": {"cell": {"a": 12.529, "b": 6.59, "c": 10.564, "beta": 103.81}, "sites": [["Na", "4e", 0.1583, 0.0905, 0.5437], ["Na", "4e", 0.3512, 0.5189, 0.8624], ["Ni", "2a", 0, 0, 0], ["Ni", "4e", 0.1331, 0.7395, 0.2821], ["Ni", "4e", 0.3325, 0.5095, 0.3036], ["P", "4e", 0.0851, 0.2359, 0.2739], ["P", "4e", 0.2557, 0.6125, 0.567], ["P", "4e", 0.4177, 0.2029, 0.0907], ["O", "4e", 0.001, 0.2133, 0.1392], ["O", "4e", 0.0062, 0.2298, 0.8662], ["O", "4e", 0.1555, 0.048, 0.3195], ["O", "4e", 0.1596, 0.0809, 0.766], ["O", "4e", 0.167, 0.0453, 0.0471], ["O", "4e", 0.2421, 0.7251, 0.1655], ["O", "4e", 0.2692, 0.7046, 0.4383], ["O", "4e", 0.3558, 0.1275, 0.6395], ["O", "4e", 0.3704, 0.509, 0.6356], ["O", "4e", 0.3908, 0.2013, 0.9421], ["O", "4e", 0.4615, 0.6995, 0.3443]], "relaxed_in": "r²SCAN+U (U = 2.4 eV on Ni)", "before_relaxation": {"source": "a calculated one from the Materials Project", "space_group": "P2_1/c", "cell": {"a": 12.658, "b": 6.661, "c": 10.674, "beta": 103.69}, "sites": [["Na", "4e", 0.1589, 0.0903, 0.5438], ["Na", "4e", 0.3522, 0.5192, 0.8635], ["Ni", "2a", 0, 0, 0], ["Ni", "4e", 0.1327, 0.7398, 0.282], ["Ni", "4e", 0.3335, 0.5079, 0.304], ["P", "4e", 0.085, 0.2359, 0.2739], ["P", "4e", 0.2552, 0.6128, 0.5669], ["P", "4e", 0.4174, 0.2021, 0.0909], ["O", "4e", 0.0012, 0.213, 0.1395], ["O", "4e", 0.006, 0.2288, 0.8658], ["O", "4e", 0.155, 0.0484, 0.32], ["O", "4e", 0.1596, 0.0815, 0.7658], ["O", "4e", 0.1664, 0.0439, 0.0474], ["O", "4e", 0.2421, 0.7246, 0.1653], ["O", "4e", 0.2688, 0.7042, 0.4383], ["O", "4e", 0.3565, 0.1283, 0.6404], ["O", "4e", 0.3696, 0.5093, 0.6355], ["O", "4e", 0.3906, 0.202, 0.9428], ["O", "4e", 0.4621, 0.6973, 0.3446]]}}, "values": {"formation_energy_eV_per_atom": -2.227, "energy_above_hull_meV_per_atom": 0, "band_gap_eV": 3.93, "gap_is_direct": true, "least_direct_gap_eV": 3.93, "density_g_per_cm3": 3.62, "volume_Å3_per_atom": 11.45, "magnetic_order": "ferrimagnetic", "kind_of_order_is_decided_in_this_method": false, "net_moment_μB_per_formula_unit": 2.0, "dimensions_of_bonding": 3, "is_polar": false, "nearest_neighbours_Å": {"P–O": 1.5, "Ni–O": 2.01, "Na–O": 2.27}, "neighbours": {"Na1": "7 O at 2.34 to 2.74 Å [1 more O at 3.22 Å]", "Na2": "7 O (5 at 2.27 to 2.47 and 2 at 2.77 to 3.07 Å) [2 more O at 3.50 to 3.60 Å]", "Ni1 and Ni2": "6 O at 2.03 to 2.15 Å [NiO₆ octahedron, angles 72 to 105°]", "Ni3": "6 O at 2.01 to 2.20 Å [NiO₆ octahedron, angles 74 to 102°]", "P1, P2 and P3": "4 O at 1.50 to 1.63 Å", "O1 and O2": "1 P at 1.56 Å, 2 Ni at 2.03 to 2.09 Å and 1 Na at 2.62 to 2.74 Å", "O3": "1 P at 1.53 Å, 1 Ni at 2.08 Å (P–O–Ni 134°) and 2 Na at 2.38 and 2.43 Å", "O4 and O7": "1 P at 1.53 to 1.54 Å, 2 Ni at 2.08 to 2.20 Å and 1 Na at 2.33 to 2.34 Å", "O5, O10 and O11": "1 P at 1.50 to 1.52 Å, 1 Ni at 2.01 to 2.05 Å and 1 Na at 2.27 to 2.40 Å", "O6": "1 P at 1.53 Å, 2 Ni at 2.05 and 2.15 Å and 2 Na at 2.54 and 2.77 Å", "O8": "1 P at 1.52 Å, 1 Ni at 2.04 Å (P–O–Ni 143°) and 2 Na at 2.45 and 3.07 Å", "O9": "2 P at 1.60 and 1.63 Å (126° apart) and 1 Na at 2.47 Å"}, "shortest_distances_of_other_pairs_Å": {"Ni–Ni": 2.89, "Na–P": 2.94, "Na–Ni": 3.1, "Na–Na": 3.5}, "lowest_mixture_of_other_formulas": [{"formula": "Na4Ni3(PO4)2(P2O7)", "space_group": "Pna2_1", "share_of_atoms": 0.703, "formation_energy_eV_per_atom": -2.271, "structure_is_from": "the Materials Project"}, {"formula": "Ni2P2O7", "space_group": "P2_1/c", "share_of_atoms": 0.297, "formation_energy_eV_per_atom": -2.1, "structure_is_from": "the Materials Project"}], "energy_above_that_mixture_meV_per_atom": -7}, "notes_on_the_results": {"notes": ["Through its 7 O, Na1 shares faces with 2 Ni, edges with 1 Na, 1 Ni and 2 P, and corners with 1 Na, 3 Ni and 3 P. Through its 7 O, Na2 shares faces with 2 Ni, edges with 1 Na and 2 P, and corners with 1 Na, 2 Ni and 4 P. Through its 6 O, Ni1 shares faces with 2 Na, and corners with 4 Ni (Ni–O–Ni 115 to 119°) and 6 P. Through its 6 O, Ni2 shares faces with 1 Na and 1 Ni, edges with 1 Na and 1 P, and corners with 3 Na, 2 Ni (Ni–O–Ni 115 to 119°) and 4 P. Through its 6 O, Ni3 shares faces with 2 Na and 1 Ni, and corners with 2 Na and 6 P. Through its 4 O, P1 shares edges with 2 Na and 1 Ni, and corners with 1 Na and 5 Ni. Through its 4 O, P2 shares an edge with 1 Na, and corners with 3 Na, 5 Ni and 1 P (P–O–P 126°). Through its 4 O, P3 shares an edge with 1 Na, and corners with 3 Na, 3 Ni and 1 P (P–O–P 126°).", "The relaxed crystal is itself among the listed phases, one from the Materials Project, and the Materials Project or the COD lists a sample in its space group.", "The magnetic order is undecided, since the lowest states are too close to rank with confidence.", "The gap depends on the order: in r²SCAN+U and on the same k-points, another state, with opposed spins and no net moment, has a gap that is 0.10 eV wider.", "Occupations of the d shells' natural orbitals, out of 1 for each spin, with U = 2.4 eV on Ni: Ni1, majority 1.00 × 4, 0.99 and minority 1.00 × 3, 0.13, 0.12; Ni2, majority 1.00 × 5 and minority 1.00 × 3, 0.14, 0.12; Ni3, majority 1.00 × 5 and minority 1.00 × 3, 0.11 × 2.", "The band gap is direct, at Γ. Both edges of the gap belong to the majority spin. The conduction bands are as low at the zone-boundary point k = (0.5, 0, 0), to within 0.01 eV. Here k is in the reciprocal axes of the conventional cell."]}, "run_times": {"relaxation_and_ground_state": ["The learned potential PET-OMat, first guess at the structure, which DFT may not use (74 atoms): 25 s on 4 vCPUs (AMD EPYC).", "r²SCAN+U single point, 79 runs: from 13 s (74 atoms, 12 k-points, light settings) to 2.6 min (74 atoms, 48 k-points, spin-polarised) on 16 vCPUs, summing to 49 min.", "r²SCAN+U relaxation (74 atoms, 12 k-points, spin-polarised, 7 steps): 62 s on 16 vCPUs (AMD EPYC).", "r²SCAN+U single point with band energies, 2 runs (74 atoms, 48 k-points, spin-polarised): 2.0 min (bands at 26 k-points) and 3.6 min (bands at 48 k-points) on 16 vCPUs (AMD EPYC).", "Together these used 15 vCPU-hours."]}}